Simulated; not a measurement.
{"series": "P in place of the Si on the dangling bonds in a stack of nitrided SiO₂ on 4H-SiC(11-20)", "what_changes": "the site", "about": "These values are gathered from the members' own records, and the series may have further members that aren't given here. A pair of members is compared in the methods that have both. The methods disagree on it if two put it in opposite orders, each by more than any stated margin, and it's otherwise too close to tell if one is within that margin. Signs are counted likewise. A percentage is null where the mean size is within the margin. Agreement between methods doesn't show that they're right.", "quantities": [{"quantity": "the energy that passivation takes up, in eV, with atoms exchanged with their elements and the Fermi level at mid-gap in 4H-SiC", "methods_and_checks": ["Plane-wave PAW DFT, with waves that fade out about a cutoff of 510 eV and end at 561, the one k-point (¼, ¼, ¼) and 0.01 eV of Gaussian smearing. The meta-GGA r²SCAN and the screened hybrid HSE06 each relaxed all the atoms, at a fixed lattice. The learned potential PET-MAD proposed the forms. Each defect is in its lowest held charge, and a group such as OH is whole unless a note says otherwise. A layer's band edges are calculated apart, in the same functional on a k-mesh, and lined up by the potential at its inner atoms. They are the bulk material's, and lack a thin layer's confinement, though a monolayer's are those of the lone sheet. A crystal's have r²SCAN's shift from spin–orbit coupling, which nothing else has, and a glass's lie in the tails of its bands. Against 10 measured activation energies of H₂'s reaction with dangling bonds and of the H's loss, with zero-point terms, HSE06 was 0.35 eV off on average (16% of their size). That missed our marks, but beat predicting no change between like cases. The others' mean misses were: HISS 0.36 eV (17%), r²SCAN 0.39 eV (18%). At the Si and Ge of a channel, its barriers counted from H₂ in the gas were on average 0.33 eV too low (21%), and its energies to free an H atom 0.48 eV too high (18%). Some of the measured barriers count from H₂ dissolved in the oxide, which could move that first error by 0.1 eV (6%) either way. Those are all in Si, SiGe, SiC or SiO₂, and no other material's, passivant's or step's energy was checked. r²SCAN's anharmonic X–H stretches were on average 2.6% from 12 measured ones, some of them on free surfaces. That failed our check, as it did no better between like cases than predicting no change. Against 10 measured levels of dangling bonds at Si and SiC under SiO₂, HSE06 was 0.58 eV off on average (28% of the gap). That failed our check, as it did no better between like cases than predicting no change. On Si its +1/0 levels were on average 0.31 eV too low (28%), and its 0/−1 levels 0.13 eV too high (12%). On SiC those of a C adatom over a second-layer C, which may not be the measured centre, were 2.01 eV too high (62%). On the hollow site, which was tried afterwards, its +1/0 level was 0.43 eV too low (13%), and its 0/−1 level 0.92 eV too high (28%). Against 46 measured levels of main-group defects in bulk crystals, placed in the middle of such stacks' channels, HSE06 gave a value for 43, and was 0.13 eV off on average (7% of the gap). That missed our marks, but beat predicting no change between like cases. Against 24 measured levels of transition metals placed likewise, HSE06 was 0.18 eV off on average (13% of the gap). That passed our check. Against 9 measured levels in insulators, which are less surely assigned, HSE06 gave a value for 7, and was 0.54 eV off on average (8% of the insulator's calculated gap), mostly too low. That missed our marks, but beat predicting no change between like cases. Against 36 measured valence offsets at insulators, HSE06 was 0.73 eV off on average (36% of their size), mostly too low. That missed our marks, but beat predicting no change between like cases. HSE06's isotropic hyperfine couplings were a median of 22% from 9 measured ones. That missed our marks, but beat predicting no change between like cases."], "members": [{"member": "a dangling bond on Si, backed by two C and one N, at H162, 0.7 Å into the 4H-SiC from interface 1, 4H-SiC(11-20) under nitrided SiO₂", "HSE06": -0.05, "HISS": 0.02, "r²SCAN": 0.08}, {"member": "a dangling bond on Si, backed by two C and one N, at H164, 0.7 Å into the 4H-SiC from interface 2, 4H-SiC(11-20) under nitrided SiO₂", "HSE06": 0.04, "HISS": 0.1, "r²SCAN": 0.16}], "agreement": {"margin": 0.05, "all methods": {"on_each_member's_sign": {"agree": 0, "disagree": 0, "too_close_to_tell": 2}, "on_each_pair's_order": {"agree": 1, "disagree": 0}}, "HISS against HSE06": {"on_each_member's_sign": {"agree": 0, "disagree": 0, "too_close_to_tell": 2}, "on_each_pair's_order": {"agree": 1, "disagree": 0}, "mean_difference": 0.065, "mean_absolute_difference_as_percent_of_the_mean_size": null, "mean_absolute_difference_in_changes_between_members_as_percent_of_their_mean_size": 11.1}, "r²SCAN against HSE06": {"on_each_member's_sign": {"agree": 0, "disagree": 0, "too_close_to_tell": 2}, "on_each_pair's_order": {"agree": 1, "disagree": 0}, "mean_difference": 0.125, "mean_absolute_difference_as_percent_of_the_mean_size": null, "mean_absolute_difference_in_changes_between_members_as_percent_of_their_mean_size": 11.1}}}, {"quantity": "the level +2/+1 with the passivant, in eV over the valence edge of 4H-SiC", "methods_and_checks": ["Plane-wave PAW DFT, with waves that fade out about a cutoff of 510 eV and end at 561, the one k-point (¼, ¼, ¼) and 0.01 eV of Gaussian smearing. The meta-GGA r²SCAN and the screened hybrid HSE06 each relaxed all the atoms, at a fixed lattice. The learned potential PET-MAD proposed the forms. Each defect is in its lowest held charge, and a group such as OH is whole unless a note says otherwise. A layer's band edges are calculated apart, in the same functional on a k-mesh, and lined up by the potential at its inner atoms. They are the bulk material's, and lack a thin layer's confinement, though a monolayer's are those of the lone sheet. A crystal's have r²SCAN's shift from spin–orbit coupling, which nothing else has, and a glass's lie in the tails of its bands. Against 10 measured activation energies of H₂'s reaction with dangling bonds and of the H's loss, with zero-point terms, HSE06 was 0.35 eV off on average (16% of their size). That missed our marks, but beat predicting no change between like cases. The others' mean misses were: HISS 0.36 eV (17%), r²SCAN 0.39 eV (18%). At the Si and Ge of a channel, its barriers counted from H₂ in the gas were on average 0.33 eV too low (21%), and its energies to free an H atom 0.48 eV too high (18%). Some of the measured barriers count from H₂ dissolved in the oxide, which could move that first error by 0.1 eV (6%) either way. Those are all in Si, SiGe, SiC or SiO₂, and no other material's, passivant's or step's energy was checked. r²SCAN's anharmonic X–H stretches were on average 2.6% from 12 measured ones, some of them on free surfaces. That failed our check, as it did no better between like cases than predicting no change. Against 10 measured levels of dangling bonds at Si and SiC under SiO₂, HSE06 was 0.58 eV off on average (28% of the gap). That failed our check, as it did no better between like cases than predicting no change. On Si its +1/0 levels were on average 0.31 eV too low (28%), and its 0/−1 levels 0.13 eV too high (12%). On SiC those of a C adatom over a second-layer C, which may not be the measured centre, were 2.01 eV too high (62%). On the hollow site, which was tried afterwards, its +1/0 level was 0.43 eV too low (13%), and its 0/−1 level 0.92 eV too high (28%). Against 46 measured levels of main-group defects in bulk crystals, placed in the middle of such stacks' channels, HSE06 gave a value for 43, and was 0.13 eV off on average (7% of the gap). That missed our marks, but beat predicting no change between like cases. Against 24 measured levels of transition metals placed likewise, HSE06 was 0.18 eV off on average (13% of the gap). That passed our check. Against 9 measured levels in insulators, which are less surely assigned, HSE06 gave a value for 7, and was 0.54 eV off on average (8% of the insulator's calculated gap), mostly too low. That missed our marks, but beat predicting no change between like cases. Against 36 measured valence offsets at insulators, HSE06 was 0.73 eV off on average (36% of their size), mostly too low. That missed our marks, but beat predicting no change between like cases. HSE06's isotropic hyperfine couplings were a median of 22% from 9 measured ones. That missed our marks, but beat predicting no change between like cases."], "members": [{"member": "a dangling bond on Si, backed by two C and one N, at H162, 0.7 Å into the 4H-SiC from interface 1, 4H-SiC(11-20) under nitrided SiO₂", "HSE06": -0.29, "HISS": -0.18, "TASK": -0.55, "r²SCAN": -0.54}, {"member": "a dangling bond on Si, backed by two C and one N, at H164, 0.7 Å into the 4H-SiC from interface 2, 4H-SiC(11-20) under nitrided SiO₂", "HSE06": -0.29, "HISS": -0.17, "TASK": -0.54, "r²SCAN": -0.54}], "agreement": {"margin": 0.05, "HISS against HSE06": {"on_each_member's_sign": {"agree": 2, "disagree": 0}, "on_each_pair's_order": {"agree": 0, "disagree": 0, "too_close_to_tell": 1}, "mean_difference": 0.115, "mean_absolute_difference_as_percent_of_the_mean_size": 39.7, "mean_absolute_difference_in_changes_between_members_as_percent_of_their_mean_size": null}, "TASK against HSE06": {"on_each_member's_sign": {"agree": 2, "disagree": 0}, "on_each_pair's_order": {"agree": 0, "disagree": 0, "too_close_to_tell": 1}, "mean_difference": -0.255, "mean_absolute_difference_as_percent_of_the_mean_size": 87.9, "mean_absolute_difference_in_changes_between_members_as_percent_of_their_mean_size": null}, "r²SCAN against HSE06": {"on_each_member's_sign": {"agree": 2, "disagree": 0}, "on_each_pair's_order": {"agree": 0, "disagree": 0, "too_close_to_tell": 1}, "mean_difference": -0.25, "mean_absolute_difference_as_percent_of_the_mean_size": 86.2, "mean_absolute_difference_in_changes_between_members_as_percent_of_their_mean_size": null}}}, {"quantity": "the level +1/0 with the passivant, in eV over the valence edge of 4H-SiC", "methods_and_checks": ["Plane-wave PAW DFT, with waves that fade out about a cutoff of 510 eV and end at 561, the one k-point (¼, ¼, ¼) and 0.01 eV of Gaussian smearing. The meta-GGA r²SCAN and the screened hybrid HSE06 each relaxed all the atoms, at a fixed lattice. The learned potential PET-MAD proposed the forms. Each defect is in its lowest held charge, and a group such as OH is whole unless a note says otherwise. A layer's band edges are calculated apart, in the same functional on a k-mesh, and lined up by the potential at its inner atoms. They are the bulk material's, and lack a thin layer's confinement, though a monolayer's are those of the lone sheet. A crystal's have r²SCAN's shift from spin–orbit coupling, which nothing else has, and a glass's lie in the tails of its bands. Against 10 measured activation energies of H₂'s reaction with dangling bonds and of the H's loss, with zero-point terms, HSE06 was 0.35 eV off on average (16% of their size). That missed our marks, but beat predicting no change between like cases. The others' mean misses were: HISS 0.36 eV (17%), r²SCAN 0.39 eV (18%). At the Si and Ge of a channel, its barriers counted from H₂ in the gas were on average 0.33 eV too low (21%), and its energies to free an H atom 0.48 eV too high (18%). Some of the measured barriers count from H₂ dissolved in the oxide, which could move that first error by 0.1 eV (6%) either way. Those are all in Si, SiGe, SiC or SiO₂, and no other material's, passivant's or step's energy was checked. r²SCAN's anharmonic X–H stretches were on average 2.6% from 12 measured ones, some of them on free surfaces. That failed our check, as it did no better between like cases than predicting no change. Against 10 measured levels of dangling bonds at Si and SiC under SiO₂, HSE06 was 0.58 eV off on average (28% of the gap). That failed our check, as it did no better between like cases than predicting no change. On Si its +1/0 levels were on average 0.31 eV too low (28%), and its 0/−1 levels 0.13 eV too high (12%). On SiC those of a C adatom over a second-layer C, which may not be the measured centre, were 2.01 eV too high (62%). On the hollow site, which was tried afterwards, its +1/0 level was 0.43 eV too low (13%), and its 0/−1 level 0.92 eV too high (28%). Against 46 measured levels of main-group defects in bulk crystals, placed in the middle of such stacks' channels, HSE06 gave a value for 43, and was 0.13 eV off on average (7% of the gap). That missed our marks, but beat predicting no change between like cases. Against 24 measured levels of transition metals placed likewise, HSE06 was 0.18 eV off on average (13% of the gap). That passed our check. Against 9 measured levels in insulators, which are less surely assigned, HSE06 gave a value for 7, and was 0.54 eV off on average (8% of the insulator's calculated gap), mostly too low. That missed our marks, but beat predicting no change between like cases. Against 36 measured valence offsets at insulators, HSE06 was 0.73 eV off on average (36% of their size), mostly too low. That missed our marks, but beat predicting no change between like cases. HSE06's isotropic hyperfine couplings were a median of 22% from 9 measured ones. That missed our marks, but beat predicting no change between like cases."], "members": [{"member": "a dangling bond on Si, backed by two C and one N, at H162, 0.7 Å into the 4H-SiC from interface 1, 4H-SiC(11-20) under nitrided SiO₂", "HSE06": 0.58, "HISS": 0.89, "TASK": 0.27, "r²SCAN": 0.24}, {"member": "a dangling bond on Si, backed by two C and one N, at H164, 0.7 Å into the 4H-SiC from interface 2, 4H-SiC(11-20) under nitrided SiO₂", "HSE06": 0.58, "HISS": 0.89, "TASK": 0.28, "r²SCAN": 0.24}], "agreement": {"margin": 0.05, "HISS against HSE06": {"on_each_member's_sign": {"agree": 2, "disagree": 0}, "on_each_pair's_order": {"agree": 0, "disagree": 0, "too_close_to_tell": 1}, "mean_difference": 0.31, "mean_absolute_difference_as_percent_of_the_mean_size": 53.4, "mean_absolute_difference_in_changes_between_members_as_percent_of_their_mean_size": null}, "TASK against HSE06": {"on_each_member's_sign": {"agree": 2, "disagree": 0}, "on_each_pair's_order": {"agree": 0, "disagree": 0, "too_close_to_tell": 1}, "mean_difference": -0.305, "mean_absolute_difference_as_percent_of_the_mean_size": 52.6, "mean_absolute_difference_in_changes_between_members_as_percent_of_their_mean_size": null}, "r²SCAN against HSE06": {"on_each_member's_sign": {"agree": 2, "disagree": 0}, "on_each_pair's_order": {"agree": 0, "disagree": 0, "too_close_to_tell": 1}, "mean_difference": -0.34, "mean_absolute_difference_as_percent_of_the_mean_size": 58.6, "mean_absolute_difference_in_changes_between_members_as_percent_of_their_mean_size": null}}}, {"quantity": "the level 0/−1 with the passivant, in eV over the valence edge of 4H-SiC", "methods_and_checks": ["Plane-wave PAW DFT, with waves that fade out about a cutoff of 510 eV and end at 561, the one k-point (¼, ¼, ¼) and 0.01 eV of Gaussian smearing. The meta-GGA r²SCAN and the screened hybrid HSE06 each relaxed all the atoms, at a fixed lattice. The learned potential PET-MAD proposed the forms. Each defect is in its lowest held charge, and a group such as OH is whole unless a note says otherwise. A layer's band edges are calculated apart, in the same functional on a k-mesh, and lined up by the potential at its inner atoms. They are the bulk material's, and lack a thin layer's confinement, though a monolayer's are those of the lone sheet. A crystal's have r²SCAN's shift from spin–orbit coupling, which nothing else has, and a glass's lie in the tails of its bands. Against 10 measured activation energies of H₂'s reaction with dangling bonds and of the H's loss, with zero-point terms, HSE06 was 0.35 eV off on average (16% of their size). That missed our marks, but beat predicting no change between like cases. The others' mean misses were: HISS 0.36 eV (17%), r²SCAN 0.39 eV (18%). At the Si and Ge of a channel, its barriers counted from H₂ in the gas were on average 0.33 eV too low (21%), and its energies to free an H atom 0.48 eV too high (18%). Some of the measured barriers count from H₂ dissolved in the oxide, which could move that first error by 0.1 eV (6%) either way. Those are all in Si, SiGe, SiC or SiO₂, and no other material's, passivant's or step's energy was checked. r²SCAN's anharmonic X–H stretches were on average 2.6% from 12 measured ones, some of them on free surfaces. That failed our check, as it did no better between like cases than predicting no change. Against 10 measured levels of dangling bonds at Si and SiC under SiO₂, HSE06 was 0.58 eV off on average (28% of the gap). That failed our check, as it did no better between like cases than predicting no change. On Si its +1/0 levels were on average 0.31 eV too low (28%), and its 0/−1 levels 0.13 eV too high (12%). On SiC those of a C adatom over a second-layer C, which may not be the measured centre, were 2.01 eV too high (62%). On the hollow site, which was tried afterwards, its +1/0 level was 0.43 eV too low (13%), and its 0/−1 level 0.92 eV too high (28%). Against 46 measured levels of main-group defects in bulk crystals, placed in the middle of such stacks' channels, HSE06 gave a value for 43, and was 0.13 eV off on average (7% of the gap). That missed our marks, but beat predicting no change between like cases. Against 24 measured levels of transition metals placed likewise, HSE06 was 0.18 eV off on average (13% of the gap). That passed our check. Against 9 measured levels in insulators, which are less surely assigned, HSE06 gave a value for 7, and was 0.54 eV off on average (8% of the insulator's calculated gap), mostly too low. That missed our marks, but beat predicting no change between like cases. Against 36 measured valence offsets at insulators, HSE06 was 0.73 eV off on average (36% of their size), mostly too low. That missed our marks, but beat predicting no change between like cases. HSE06's isotropic hyperfine couplings were a median of 22% from 9 measured ones. That missed our marks, but beat predicting no change between like cases."], "members": [{"member": "a dangling bond on Si, backed by two C and one N, at H162, 0.7 Å into the 4H-SiC from interface 1, 4H-SiC(11-20) under nitrided SiO₂", "note": "In HSE06 these two charges are never the lowest together.", "HSE06": 4.18, "HISS": 4.63, "TASK": 3.89, "r²SCAN": 3.6}, {"member": "a dangling bond on Si, backed by two C and one N, at H164, 0.7 Å into the 4H-SiC from interface 2, 4H-SiC(11-20) under nitrided SiO₂", "note": "In HSE06 these two charges are never the lowest together.", "HSE06": 3.98, "HISS": 4.44, "TASK": 3.65, "r²SCAN": 3.43}], "agreement": {"margin": 0.05, "HISS against HSE06": {"on_each_member's_sign": {"agree": 2, "disagree": 0}, "on_each_pair's_order": {"agree": 1, "disagree": 0}, "mean_difference": 0.455, "mean_absolute_difference_as_percent_of_the_mean_size": 11.2, "mean_absolute_difference_in_changes_between_members_as_percent_of_their_mean_size": 5.0}, "TASK against HSE06": {"on_each_member's_sign": {"agree": 2, "disagree": 0}, "on_each_pair's_order": {"agree": 1, "disagree": 0}, "mean_difference": -0.31, "mean_absolute_difference_as_percent_of_the_mean_size": 7.6, "mean_absolute_difference_in_changes_between_members_as_percent_of_their_mean_size": 20.0}, "r²SCAN against HSE06": {"on_each_member's_sign": {"agree": 2, "disagree": 0}, "on_each_pair's_order": {"agree": 1, "disagree": 0}, "mean_difference": -0.565, "mean_absolute_difference_as_percent_of_the_mean_size": 13.8, "mean_absolute_difference_in_changes_between_members_as_percent_of_their_mean_size": 15.0}}}, {"quantity": "the level 0/−2 with the passivant, in eV over the valence edge of 4H-SiC", "methods_and_checks": ["Plane-wave PAW DFT, with waves that fade out about a cutoff of 510 eV and end at 561, the one k-point (¼, ¼, ¼) and 0.01 eV of Gaussian smearing. The meta-GGA r²SCAN and the screened hybrid HSE06 each relaxed all the atoms, at a fixed lattice. The learned potential PET-MAD proposed the forms. Each defect is in its lowest held charge, and a group such as OH is whole unless a note says otherwise. A layer's band edges are calculated apart, in the same functional on a k-mesh, and lined up by the potential at its inner atoms. They are the bulk material's, and lack a thin layer's confinement, though a monolayer's are those of the lone sheet. A crystal's have r²SCAN's shift from spin–orbit coupling, which nothing else has, and a glass's lie in the tails of its bands. Against 10 measured activation energies of H₂'s reaction with dangling bonds and of the H's loss, with zero-point terms, HSE06 was 0.35 eV off on average (16% of their size). That missed our marks, but beat predicting no change between like cases. The others' mean misses were: HISS 0.36 eV (17%), r²SCAN 0.39 eV (18%). At the Si and Ge of a channel, its barriers counted from H₂ in the gas were on average 0.33 eV too low (21%), and its energies to free an H atom 0.48 eV too high (18%). Some of the measured barriers count from H₂ dissolved in the oxide, which could move that first error by 0.1 eV (6%) either way. Those are all in Si, SiGe, SiC or SiO₂, and no other material's, passivant's or step's energy was checked. r²SCAN's anharmonic X–H stretches were on average 2.6% from 12 measured ones, some of them on free surfaces. That failed our check, as it did no better between like cases than predicting no change. Against 10 measured levels of dangling bonds at Si and SiC under SiO₂, HSE06 was 0.58 eV off on average (28% of the gap). That failed our check, as it did no better between like cases than predicting no change. On Si its +1/0 levels were on average 0.31 eV too low (28%), and its 0/−1 levels 0.13 eV too high (12%). On SiC those of a C adatom over a second-layer C, which may not be the measured centre, were 2.01 eV too high (62%). On the hollow site, which was tried afterwards, its +1/0 level was 0.43 eV too low (13%), and its 0/−1 level 0.92 eV too high (28%). Against 46 measured levels of main-group defects in bulk crystals, placed in the middle of such stacks' channels, HSE06 gave a value for 43, and was 0.13 eV off on average (7% of the gap). That missed our marks, but beat predicting no change between like cases. Against 24 measured levels of transition metals placed likewise, HSE06 was 0.18 eV off on average (13% of the gap). That passed our check. Against 9 measured levels in insulators, which are less surely assigned, HSE06 gave a value for 7, and was 0.54 eV off on average (8% of the insulator's calculated gap), mostly too low. That missed our marks, but beat predicting no change between like cases. Against 36 measured valence offsets at insulators, HSE06 was 0.73 eV off on average (36% of their size), mostly too low. That missed our marks, but beat predicting no change between like cases. HSE06's isotropic hyperfine couplings were a median of 22% from 9 measured ones. That missed our marks, but beat predicting no change between like cases."], "members": [{"member": "a dangling bond on Si, backed by two C and one N, at H162, 0.7 Å into the 4H-SiC from interface 1, 4H-SiC(11-20) under nitrided SiO₂", "HSE06": 3.94, "HISS": 4.38, "TASK": 3.61, "r²SCAN": 3.43}, {"member": "a dangling bond on Si, backed by two C and one N, at H164, 0.7 Å into the 4H-SiC from interface 2, 4H-SiC(11-20) under nitrided SiO₂", "HSE06": 3.85, "HISS": 4.29, "TASK": 3.51, "r²SCAN": 3.35}], "agreement": {"margin": 0.05, "HISS against HSE06": {"on_each_member's_sign": {"agree": 2, "disagree": 0}, "on_each_pair's_order": {"agree": 1, "disagree": 0}, "mean_difference": 0.44, "mean_absolute_difference_as_percent_of_the_mean_size": 11.3, "mean_absolute_difference_in_changes_between_members_as_percent_of_their_mean_size": 0.0}, "TASK against HSE06": {"on_each_member's_sign": {"agree": 2, "disagree": 0}, "on_each_pair's_order": {"agree": 1, "disagree": 0}, "mean_difference": -0.335, "mean_absolute_difference_as_percent_of_the_mean_size": 8.6, "mean_absolute_difference_in_changes_between_members_as_percent_of_their_mean_size": 11.1}, "r²SCAN against HSE06": {"on_each_member's_sign": {"agree": 2, "disagree": 0}, "on_each_pair's_order": {"agree": 1, "disagree": 0}, "mean_difference": -0.505, "mean_absolute_difference_as_percent_of_the_mean_size": 13.0, "mean_absolute_difference_in_changes_between_members_as_percent_of_their_mean_size": 11.1}}}, {"quantity": "the level −1/−2 with the passivant, in eV over the valence edge of 4H-SiC", "methods_and_checks": ["Plane-wave PAW DFT, with waves that fade out about a cutoff of 510 eV and end at 561, the one k-point (¼, ¼, ¼) and 0.01 eV of Gaussian smearing. The meta-GGA r²SCAN and the screened hybrid HSE06 each relaxed all the atoms, at a fixed lattice. The learned potential PET-MAD proposed the forms. Each defect is in its lowest held charge, and a group such as OH is whole unless a note says otherwise. A layer's band edges are calculated apart, in the same functional on a k-mesh, and lined up by the potential at its inner atoms. They are the bulk material's, and lack a thin layer's confinement, though a monolayer's are those of the lone sheet. A crystal's have r²SCAN's shift from spin–orbit coupling, which nothing else has, and a glass's lie in the tails of its bands. Against 10 measured activation energies of H₂'s reaction with dangling bonds and of the H's loss, with zero-point terms, HSE06 was 0.35 eV off on average (16% of their size). That missed our marks, but beat predicting no change between like cases. The others' mean misses were: HISS 0.36 eV (17%), r²SCAN 0.39 eV (18%). At the Si and Ge of a channel, its barriers counted from H₂ in the gas were on average 0.33 eV too low (21%), and its energies to free an H atom 0.48 eV too high (18%). Some of the measured barriers count from H₂ dissolved in the oxide, which could move that first error by 0.1 eV (6%) either way. Those are all in Si, SiGe, SiC or SiO₂, and no other material's, passivant's or step's energy was checked. r²SCAN's anharmonic X–H stretches were on average 2.6% from 12 measured ones, some of them on free surfaces. That failed our check, as it did no better between like cases than predicting no change. Against 10 measured levels of dangling bonds at Si and SiC under SiO₂, HSE06 was 0.58 eV off on average (28% of the gap). That failed our check, as it did no better between like cases than predicting no change. On Si its +1/0 levels were on average 0.31 eV too low (28%), and its 0/−1 levels 0.13 eV too high (12%). On SiC those of a C adatom over a second-layer C, which may not be the measured centre, were 2.01 eV too high (62%). On the hollow site, which was tried afterwards, its +1/0 level was 0.43 eV too low (13%), and its 0/−1 level 0.92 eV too high (28%). Against 46 measured levels of main-group defects in bulk crystals, placed in the middle of such stacks' channels, HSE06 gave a value for 43, and was 0.13 eV off on average (7% of the gap). That missed our marks, but beat predicting no change between like cases. Against 24 measured levels of transition metals placed likewise, HSE06 was 0.18 eV off on average (13% of the gap). That passed our check. Against 9 measured levels in insulators, which are less surely assigned, HSE06 gave a value for 7, and was 0.54 eV off on average (8% of the insulator's calculated gap), mostly too low. That missed our marks, but beat predicting no change between like cases. Against 36 measured valence offsets at insulators, HSE06 was 0.73 eV off on average (36% of their size), mostly too low. That missed our marks, but beat predicting no change between like cases. HSE06's isotropic hyperfine couplings were a median of 22% from 9 measured ones. That missed our marks, but beat predicting no change between like cases."], "members": [{"member": "a dangling bond on Si, backed by two C and one N, at H162, 0.7 Å into the 4H-SiC from interface 1, 4H-SiC(11-20) under nitrided SiO₂", "note": "In HSE06 these two charges are never the lowest together.", "HSE06": 3.7, "HISS": 4.13, "TASK": 3.33, "r²SCAN": 3.25}, {"member": "a dangling bond on Si, backed by two C and one N, at H164, 0.7 Å into the 4H-SiC from interface 2, 4H-SiC(11-20) under nitrided SiO₂", "note": "In HSE06 these two charges are never the lowest together.", "HSE06": 3.71, "HISS": 4.15, "TASK": 3.36, "r²SCAN": 3.27}], "agreement": {"margin": 0.05, "HISS against HSE06": {"on_each_member's_sign": {"agree": 2, "disagree": 0}, "on_each_pair's_order": {"agree": 0, "disagree": 0, "too_close_to_tell": 1}, "mean_difference": 0.435, "mean_absolute_difference_as_percent_of_the_mean_size": 11.7, "mean_absolute_difference_in_changes_between_members_as_percent_of_their_mean_size": null}, "TASK against HSE06": {"on_each_member's_sign": {"agree": 2, "disagree": 0}, "on_each_pair's_order": {"agree": 0, "disagree": 0, "too_close_to_tell": 1}, "mean_difference": -0.36, "mean_absolute_difference_as_percent_of_the_mean_size": 9.7, "mean_absolute_difference_in_changes_between_members_as_percent_of_their_mean_size": null}, "r²SCAN against HSE06": {"on_each_member's_sign": {"agree": 2, "disagree": 0}, "on_each_pair's_order": {"agree": 0, "disagree": 0, "too_close_to_tell": 1}, "mean_difference": -0.445, "mean_absolute_difference_as_percent_of_the_mean_size": 12.0, "mean_absolute_difference_in_changes_between_members_as_percent_of_their_mean_size": null}}}]}